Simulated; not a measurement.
{"formula": "BaScO3", "space_group": "Pm-3m", "property": "magnetic moments under pressure", "method": {"name": "r²SCAN, from cells of slightly less and more volume with the shape and atoms relaxed, at 0 K", "program": "dft", "known_error": "In our tests of r²SCAN on three strongly magnetic metals, the net moment's fall with pressure was within 12% of the measured one in two of them, but three times too small in YFe₂, and in 29 crystals whose d ln m/d ln V was 1 or more, another meta-GGA found no magnetic order in half, and typically differed by a factor of two in the rest."}, "notes": ["The remaining notes are on the crystal's structure and ground state.", "r²SCAN can give a metal moments that are too large, or that the real one lacks, and can choose the wrong order."], "caution": "The crystal's structure or ground state is in some doubt; see the notes after the results.", "structure": {"cell": {"a": 4.177}, "sites": [["Ba", "1a", 0, 0, 0], ["Sc", "1b", 0.5, 0.5, 0.5], ["O", "3c", 0, 0.5, 0.5]], "relaxed_in": "r²SCAN", "starting_structure": "a calculated one from the Materials Project"}, "values": {"log_moment_slope_with_log_volume": 0.28, "hydrostatic_bulk_modulus_GPa": 126}, "ground_state": {"method": "r²SCAN", "program": "dft", "energy_above_hull_meV_per_atom": 101, "magnetic_order": "ferromagnetic"}, "notes_on_the_results": {"notes": ["With 2% less and more volume (steps of 0.02 in ln V), and the shape and atoms relaxed, in the same magnetic order, the pressure changes by +2.64 and −2.42 GPa, which is a bulk modulus of 126 GPa.", "The integral of the spin density's size, which is 0.24 μB per atom, changes by −0.54% when squeezed and by +0.56% when stretched, so d ln m/d ln V is 0.28. The net moment doesn't change.", "The remaining notes are on the crystal's structure and ground state.", "The crystal's carriers and moments are those of holes in its anions' p bands. A functional without exact exchange spreads such holes too far, and so can a hybrid on the same symmetric structure. A real crystal would probably trap them, on single anions or in bonds between two, and not be a magnetic metal."]}, "run_times": {"this_property": ["r²SCAN relaxation in a fixed cell, 3 runs (5 atoms, 1,372 k-points, spin-polarised, 1 step): 7 s each on 16 vCPUs (AMD EPYC), summing to 21 s."]}}